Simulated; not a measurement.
{"formula": "Y6InSe5", "space_group": "C2/m", "property": "Bader charges", "method": {"name": "r²SCAN+rVV10, with Bader's analysis of the density", "program": "our DFT code", "known_error": "In our tests on over 100 crystals, our DFT code's and VASP's mean charges of an element differed by 0.01 e in the median, and by about 0.3 e at most, in perchlorates, where our DFT code's match a calculation with all the electrons."}, "notes": ["A Bader charge is not an oxidation state: in a salt it's usually smaller, and in an alloy it also counts how the atoms share the space.", "Our own script averages the atoms' charges, and gives any maximum of the density on a bond between two like atoms of a non-metal or metalloid to those atoms.", "Electrons between the atoms, as in an electride, count as an atom's unless the density has a maximum there."], "values": {"mean_charges_e": {"Y": 1.69, "In": -2.08, "Se": -1.61}, "mean_basin_volumes_Å3": {"Y": 16.4, "In": 38.2, "Se": 32.1}}, "structure": {"cell": {"a": 7.149, "b": 12.354, "c": 7.124, "beta": 109.4}, "sites": [["Y", "4i", 0.2525, 0, 0.7496], ["Y", "8j", 0.2489, 0.3318, 0.749], ["In", "2a", 0, 0, 0], ["Se", "2d", 0, 0.5, 0.5], ["Se", "4g", 0, 0.3335, 0], ["Se", "4h", 0, 0.1667, 0.5]], "relaxed_in": "r²SCAN+rVV10", "starting_structure": "a calculated one from the Alexandria database"}, "ground_state": {"method": "r²SCAN+rVV10", "program": "our DFT code", "energy_above_hull_meV_per_atom": 4, "magnetic_order": "none"}, "run_times": {"this_property": ["Our DFT code, r²SCAN+rVV10 single point with Bader charges (12 atoms, 288 k-points): 21 s on 16 vCPUs (AMD EPYC)."]}}